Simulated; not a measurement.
{"formula": "SrLa2O4", "space_group": "Fd-3m", "property": "large polarons", "method": {"name": "r²SCAN, by Fröhlich's model and Feynman's solution of it, from the band masses, the Born charges and the vibrations at Γ", "program": "dft", "known_error": "In our tests on six simple semiconductors and halides, the electrons' coupling lay within 20% of the value that follows from measurements in five (listed by Devreese, arXiv:cond-mat/0004497) and was half of it in CuCl (whose measured phonon we took from memory), and holes, edges of d or f bands and compounds of Pb, Bi or Po weren't tested."}, "notes": ["Masses are in electron masses, at the polar phonons' energy from each band edge, and α is the Fröhlich coupling. The model leaves out short-range forces, which can trap a carrier whatever its α.", "The remaining notes are on the crystal's structure and ground state.", "The gap in r²SCAN is typically 20 to 30% too narrow, by our tests."], "caution": "The crystal's structure or ground state is in some doubt; see the notes after the results.", "structure": {"origin_choice": 2, "cell": {"a": 10.321}, "sites": [["Sr", "8a", 0.125, 0.125, 0.125], ["La", "16d", 0.5, 0.5, 0.5], ["O", "32e", 0.264, 0.264, 0.264]], "relaxed_in": "r²SCAN", "starting_structure": "a calculated one from the Materials Project"}, "values": {"electron_frohlich_coupling": 2.38, "electron_polaron_binding_meV": 145, "electron_polaron_mass_m_e": 0.82, "hole_frohlich_coupling": null, "hole_polaron_binding_meV": null, "hole_polaron_mass_m_e": null, "mean_longitudinal_polar_phonon_meV": 59}, "ground_state": {"method": "r²SCAN", "program": "dft", "energy_above_hull_meV_per_atom": 72, "magnetic_order": "none"}, "notes_on_the_results": {"notes": ["ε∞ is 3.60 and ε₀ is 16.8, and 1/ε∞ − 1/ε₀, as a mean over directions, is 0.219. The longitudinal polar modes that screen most lie at about 62 meV.", "Electrons, at Γ: the conductivity mass is 0.51, and α uses ⟨√m⟩² = 0.51. Summed over the polar modes, α is 2.38, and with a mean phonon of 59 meV the length √(ħ/2mω) is 11.2 Å. The polaron is bound by 145 meV, and its mass is 0.82.", "Holes, at Γ: the conductivity mass is 1.9, and α uses ⟨√m⟩² = 1.8, over 3 bands. Summed over the polar modes, α is 4.47, and with a mean phonon of 59 meV the length √(ħ/2mω) is 6.0 Å. The polaron is bound by 282 meV, and its mass is 5.8. The bands' mixing, which is left out, would make the polaron heavier. So heavy a carrier, with so short a length, may really be a small polaron, which this model doesn't describe. None of these numbers for the holes counts as a value, since in r²SCAN another valley at L, or a flat stretch of the band, lies within 0.05 eV of their edge, and the model leaves that out.", "The remaining notes are on the crystal's structure and ground state.", "Another structure of this formula, one from the Materials Project in space group Pnma, lies 30 meV per atom below the crystal."]}, "run_times": {"this_property": ["r²SCAN DFPT Γ-point phonons, permittivity and Born charges with their ground state (14 atoms, 4×4×4 k-mesh, further k-points of its own for the field's response): 31 s on 16 vCPUs (AMD EPYC).", "r²SCAN single point with band energies, 4 runs (14 atoms, 4×4×4 k-mesh): from 8 s (bands at 6 k-points) to 18 s (bands at 49 k-points) on 4 vCPUs (AMD EPYC), summing to 42 s.", "Together these used 11 vCPU-minutes."]}}